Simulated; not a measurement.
{"formula": "RhGeTe", "space_group": "P2_1/c", "property": "spin–orbit splittings at the band edges", "method": {"name": "r²SCAN with spin–orbit coupling", "program": "dft", "known_error": "In our tests on 11 semiconductors with no atom heavier than tellurium, r²SCAN's split-off energies were typically 5% under the measured ones (in Carrier and Wei, arXiv:cond-mat/0403409), while its gaps are usually too narrow, and its spin splittings have had only one test against measurement (Sakano et al., arXiv:1205.3005)."}, "notes": ["The bands, and so the gap, were made self-consistent with spin–orbit coupling, with no atom moved.", "The crystal has an inversion, which with time reversal keeps every level twofold, so no band's spins are split.", "Coordinates of k are in the reciprocal axes of the conventional cell."], "caution": "The crystal's structure or ground state is in some doubt; see the notes after the results.", "values": {"r²SCAN_gap_without_the_coupling_eV": 0.39, "r²SCAN_gap_with_the_coupling_eV": 0.36, "valence_top_at": "near k = (0.12, 0, 0.34)", "conduction_bottom_at": "zone-boundary point k = (0.5, 0.5, −0.5)", "valence_spin_splitting_meV": 0, "valence_spin_splitting_coefficient_α_eV_Å": 0, "conduction_spin_splitting_meV": 0, "conduction_spin_splitting_coefficient_α_eV_Å": 0}, "structure": {"cell": {"a": 6.464, "b": 6.384, "c": 6.496, "beta": 115.8}, "sites": [["Rh", "4e", 0.2196, 0.0082, 0.2111], ["Ge", "4e", 0.1458, 0.149, 0.8343], ["Te", "4e", 0.3397, 0.6226, 0.1407]], "relaxed_in": "r²SCAN", "starting_structure": "a calculated one from the Alexandria database"}, "ground_state": {"method": "r²SCAN", "program": "dft", "energy_above_hull_meV_per_atom": 0, "magnetic_order": "none"}, "notes_on_the_results": {"notes": ["Without the coupling, neither edge is a threefold level that lies clear of the other bands, so no split-off energy is given.", "The remaining notes are on the crystal's structure and ground state.", "In r²SCAN, a gap as narrow as this crystal's is often half the real one, or less."]}, "run_times": {"this_property": ["r²SCAN+SOC single point with band energies (12 atoms, 72 k-points, with a search for the band edges over many further k-points): 20 s on 16 vCPUs (AMD EPYC)."]}}